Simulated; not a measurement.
{"material": "amorphous Si₅₀K₃₀Zn₂₀ oxide", "nominal_atomic_percent": {"K": 12.77, "O": 57.45, "Si": 21.28, "Zn": 8.51}, "how_its_cells_were_made": "The learned potential PET-MAD-S 1.6 cooled 6 melts of about 100 atoms (starting temperature 3600 to 4300 K) at 79 to 94 K/ps, with its pressure corrected to DFT's, to 45% of their starting temperature, and then to 300 K in a few ps. VASP, in r²SCAN+rVV10 without spin, then relaxed each glass's atoms and volume at 0 K. Springs kept the hot anions from pairing. So fast a quench leaves more disorder than a real glass has, and the composition may really crystallise or unmix.", "cell": "Number 6 of 6. One cell's values scatter about the glass's.", "atoms_in_the_cell": {"K": 12, "O": 56, "Si": 21, "Zn": 8}, "structure": {"method": "A learned potential's quench, last relaxed in r²SCAN+rVV10 by our DFT code.", "cubic_cell_side_angstrom": 11.325, "positions_angstrom": {"K": [[2.48, 6.24, 10.94], [2.97, 9.44, 2.25], [8.46, 10.19, 6.17], [1.43, 4.05, 5.44], [5.56, 3.42, 0.59], [9.5, 6.14, 10.94], [7.44, 0.85, 8.91], [5.79, 8.22, 5.43], [3.49, 10.29, 6.93], [0.7, 8.47, 6.75], [3.06, 1.72, 3.28], [5.57, 8.03, 9.17]], "O": [[5.53, 4.15, 3.32], [0.98, 2.61, 1.74], [1.99, 6.91, 3.24], [10.07, 3.78, 0.92], [5.69, 4.2, 5.96], [8.33, 7.92, 1.27], [8.84, 2.7, 7.91], [7.46, 10.96, 1.47], [1.95, 9.03, 11.1], [3.09, 7.83, 8.0], [9.07, 5.41, 4.14], [9.28, 1.55, 10.85], [10.12, 1.26, 6.02], [4.41, 5.64, 7.64], [1.77, 5.41, 8.1], [9.58, 7.11, 6.17], [4.42, 6.44, 3.99], [7.92, 3.85, 10.77], [2.69, 3.03, 10.12], [1.13, 0.3, 10.76], [3.52, 10.8, 9.95], [7.77, 3.28, 4.66], [5.31, 11.26, 3.08], [7.38, 8.02, 7.31], [1.33, 10.13, 8.67], [0.37, 4.93, 2.82], [1.13, 0.02, 6.29], [9.8, 0.33, 2.21], [10.16, 3.81, 5.91], [0.56, 0.86, 3.83], [8.58, 5.83, 8.41], [3.65, 3.06, 7.42], [10.48, 10.43, 4.55], [4.35, 5.58, 1.39], [7.88, 9.65, 9.77], [3.51, 0.95, 0.92], [7.98, 2.25, 1.64], [0.21, 6.98, 1.23], [8.25, 7.88, 3.97], [7.68, 0.63, 3.83], [10.19, 9.61, 10.83], [6.04, 10.87, 5.69], [0.26, 2.44, 7.82], [3.23, 8.71, 4.78], [9.77, 8.19, 8.5], [10.12, 3.04, 3.41], [9.93, 10.93, 8.57], [5.14, 10.27, 0.59], [2.54, 6.33, 5.81], [5.52, 1.95, 4.62], [5.89, 3.62, 8.58], [10.86, 7.25, 3.87], [0.48, 9.97, 2.18], [6.25, 8.89, 2.6], [5.38, 1.21, 10.36], [6.64, 6.32, 2.6]], "Si": [[4.9, 4.11, 7.38], [4.38, 0.22, 11.13], [9.44, 6.92, 4.58], [8.69, 7.21, 7.61], [8.28, 0.82, 2.33], [5.13, 5.67, 2.74], [3.03, 7.18, 4.49], [11.29, 0.37, 5.3], [6.0, 10.34, 1.94], [11.1, 3.54, 2.17], [10.14, 2.59, 7.04], [11.02, 10.98, 3.06], [7.42, 7.71, 2.56], [8.83, 2.87, 0.3], [2.92, 6.36, 7.46], [6.14, 0.46, 4.43], [0.5, 6.55, 2.74], [6.16, 3.45, 4.63], [9.45, 9.57, 9.31], [9.27, 3.86, 4.53], [1.95, 10.3, 10.12]], "Zn": [[0.41, 0.37, 8.08], [4.32, 2.43, 9.29], [1.95, 1.97, 0.21], [0.26, 8.8, 0.66], [8.3, 9.51, 0.3], [1.82, 3.55, 8.51], [7.83, 4.11, 8.8], [10.6, 0.32, 10.71]]}}, "density": {"method": "The volume that VASP's r²SCAN+rVV10 gave after the learned potential's quench.", "known_error": "It was 4% from the measured density (root mean square) in 45 oxide glasses and dense films.", "g_per_cm3": 2.83}, "thermal_conductivity": {"method": "Calculated by the harmonic theory of Allen and Feldman, in r²SCAN+rVV10 without spin, by our plane-wave PAW DFT code. That relaxed the cell's atoms again at its volume, to 0.003 eV/Å, and found its force constants by perturbation theory, at 500 eV and Γ. They were interpolated to 4×4×4 wavevectors, with the long-ranged forces of the Born charges. A mode's diffusivity sums its couplings to the others by the heat flux, and we gave that sum's delta function a Gaussian's standard deviation of 1.2 meV, which is four spacings of the lower half of the modes. The modes have Bose–Einstein statistics, and the structure is frozen at every temperature. Anharmonicity, the long free paths of sound waves, any electrons' heat and a film's interfaces are left out.", "known_error": "It usually reads low, and it failed its check on films. For about 55 bulk oxide glasses at room temperature, it gave a median 0.8 of the measured value, and 0.65 to 1.1 for eight in ten. About a quarter of those were measured as diffusivities, which we multiplied by our own heat capacities. For 19 oxide and nitride films the median was 0.8 too, but that range was 0.5 to 1.6, and it predicted the changes between one laboratory's films no better than assuming none. In–Zn and In–Ga–Zn oxides read 0.45 to 0.75, and no oxide of Hf or Zr could be checked. Other temperatures are nearly unchecked, and the cold values can be much lower still, as Si₃N₄'s was at 100 K.", "at_300_k_w_per_m_k": 0.584, "along_x_y_and_z_at_300_k_w_per_m_k": [0.6, 0.619, 0.534], "by_temperature_w_per_m_k": {"100 K": 0.362, "150 K": 0.454, "200 K": 0.513, "250 K": 0.554, "300 K": 0.584, "400 K": 0.626, "500 K": 0.653, "600 K": 0.671}}, "dielectric_response": {"method": "Perturbation theory in r²SCAN+rVV10 by our DFT code, on a shifted 2×2×2 mesh, with the ions' part from the harmonic modes at Γ. One soft mode can dominate that part in a cell.", "known_error": "These weren't themselves checked against measurements. In 356 oxide cells both constants were a median 2% above those of a method in VASP, whose static constant erred by about 25% against measured oxides. That one was 1.6 to 1.8 times too high for five of nine films with much La or Zr, and only 0.4 to 0.6 of the four highest measured constants, those of Nb₂O₅, SrTa₂O₆, LaLuO₃ and a bismuth borate.", "electronic_dielectric_constant": 2.44, "static_dielectric_constant": 7.02, "mean_born_charges_e": {"K": 1.19, "O": -1.67, "Si": 3.05, "Zn": 1.92}}, "run_times": ["r²SCAN+rVV10 relaxation, perturbation theory with a field and Allen–Feldman sums in our DFT code (97 atoms): 418 s on 16 vCPUs (AMD EPYC)."]}